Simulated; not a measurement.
{"property": "migration barrier of a dopant or an impurity", "host": "NiSi2", "host_structure": "fluorite-type", "guest": "Zr", "defect": "Zr on a site of Ni, paired with a vacancy of Ni", "definition": "The highest point of the lowest path that was found on which the guest can travel without end in at least one direction, counted from the defect's lowest form (a form is a relaxed local minimum). As for diffusion in equilibrium, the path needn't pass through that form, though a guest that starts there has to get out of it first. In r²SCAN that form isn't the plain pair here, but the same atoms rearranged: Zr between the sites, which leaves two sites empty, 2.3 Å apart, and a host atom on another element's site. Only paths on which the vacancy stays within 5.3 Å of the guest's site count, so the path has any way that the vacancy needs round the guest as well as their exchange. At most one host atom may be on a site of another element, and it has to stay near the guest. It leaves out the energy to form the vacancy.", "method": "Plane-wave PAW DFT in our DFT code, on the host's r²SCAN lattice, with the supercell fixed and all atoms free. Forms were relaxed from many starts and joined by climbing-image elastic bands, in r²SCAN at 420 eV, in 96 sites with 2×2×2 k-points. In all it took 84 relaxations and 103 bands in r²SCAN. r²SCAN's barrier is from single points on the deciding structures, at 520 eV with 4×4×4 k-points. It has no spin polarisation. There is no zero-point, thermal, spin–orbit or added dispersion term.", "known_errors": "r²SCAN missed 10 measured activation energies of solutes in Cu and Al by 0.23 eV on average (at worst 0.56 too low). No other host was checked. The search can miss a lower form or path. A second one, with other random starts and twice the effort, moved 3 of 97 barriers by over 0.1 eV. VASP, on the same structures, came within 0.02 eV of 18 r²SCAN barriers of closed-shell defects in hosts with a gap, on average, and 0.11 at worst.", "doubts": ["Some of these results are doubtful; see the notes after them."], "migration_barrier_eV": {"r2SCAN": 3.59}, "r2SCAN_barrier_is_for_travel": "at least along [0 1 1], by a path that became the lowest only with the final single points", "directions": {"about": "These are r²SCAN's as relaxed, and those by extent count from form A. Directions and planes are in the conventional cell, and stand for their equivalents, which together may span more dimensions than one path does. All but the lowest had a lighter search, and so are upper bounds.", "r2SCAN_barriers_by_extent_of_travel_eV": {"in all three dimensions": 3.69}, "r2SCAN_top_of_the_lowest_path_over_the_lowest_pair_with_no_antisite_eV": 2.14}, "path": {"about": "Structures and energies here are r²SCAN's as relaxed, before the final single points, and energies count from form A. A letter stands for all of a form's copies by symmetry, and a hop may be taken either way. Up to five of the lowest forms are listed, with those on the path. Other atoms than those named may lie well off their sites.", "forms": {"A": {"r2SCAN_energy_eV": 0.0, "is": "Zr between the sites, which leaves two sites empty, 2.3 Å apart, and a host atom on another element's site. Nearest to the guest are 3 Si at 2.55 to 2.57 Å, 4 Si at 2.84 to 2.92 Å and 2 Ni at 2.95 Å."}, "B": {"r2SCAN_energy_eV": 1.55, "is": "Zr 0.5 Å from a site of Ni, with a site of Ni empty 3.8 Å from its own. Nearest to the guest are 8 Si at 2.52 to 2.76 Å."}, "C": {"r2SCAN_energy_eV": 2.54, "is": "Zr 0.9 Å from a site of Ni, with a site of Si empty 2.3 Å from its own, and a host atom on another element's site. Nearest to the guest are 8 Si at 2.59 to 2.96 Å."}, "D": {"r2SCAN_energy_eV": 2.78, "is": "Zr between the sites, which leaves two sites empty, 2.3 Å apart, and a host atom on another element's site. Nearest to the guest are 7 Si at 2.54 to 3.02 Å, 1 Ni at 2.68 Å and 2 Ni at 2.92 to 3.03 Å."}, "E": {"r2SCAN_energy_eV": 2.82, "is": "Zr 0.8 Å from a site of Ni, with a site of Si empty 2.3 Å from its own, and a host atom on another element's site. Nearest to the guest are 1 Ni at 2.58 Å, 4 Si at 2.58 to 2.65 Å and 3 Si at 2.86 to 3.01 Å."}, "F": {"r2SCAN_energy_eV": 3.12, "is": "Zr 0.9 Å from a site of Ni, with a site of Ni empty 3.8 Å from its own. Nearest to the guest are 7 Si at 2.53 to 2.76 Å and 1 Si at 2.99 Å."}, "G": {"r2SCAN_energy_eV": 3.12, "is": "Zr 0.8 Å from a site of Si, with a site of Ni empty 2.3 Å from its own, and a host atom on another element's site. Nearest to the guest are 9 Si at 2.56 to 3.10 Å and 2 Ni at 2.67 to 2.78 Å."}}, "hops": [{"hop": 1, "between": ["B", "A"], "largest_moves": "Si by 1.6 Å and Zr by 0.8 Å", "r2SCAN_energies_along_it_eV": [1.55, 1.55, 1.39, 0.83, 0.16, 0.0]}, {"hop": 2, "between": ["B", "B"], "largest_moves": "Zr by 0.6 Å, Si by 0.5 Å and Si by 0.5 Å", "r2SCAN_energies_along_it_eV": [1.55, 1.55, 1.54, 1.55, 1.55]}, {"hop": 3, "between": ["A", "G"], "largest_moves": "Ni by 2.8 Å", "r2SCAN_energies_along_it_eV": [0.0, 0.3, 1.51, 3.26, 3.73, 3.53, 3.38, 3.21, 3.12], "is_the_highest": true}, {"hop": 4, "between": ["G", "G"], "largest_moves": "Zr by 1.3 Å", "r2SCAN_energies_along_it_eV": [3.12, 3.19, 3.24, 3.19, 3.12]}, {"hop": 5, "between": ["F", "A"], "largest_moves": "Si by 3.0 Å, Si by 1.3 Å and Zr by 0.4 Å", "r2SCAN_energies_along_it_eV": [3.12, 3.43, 2.91, 2.33, 1.72, 1.55, 1.35, 0.38, 0.0]}, {"hop": 6, "between": ["F", "F"], "largest_moves": "Zr by 2.3 Å", "r2SCAN_energies_along_it_eV": [3.12, 3.23, 3.34, 3.36, 3.33, 3.22, 3.12]}], "a_sequence_of_hops_that_repeats": [1, 2, 1, 3, 4, 3, 5, 6, 5], "at_the_highest_saddle": "Nearest to the guest are 8 Si at 2.49 to 2.95 Å and 1 Ni at 2.59 Å."}, "r2SCAN_as_relaxed_by_sites_in_the_supercell_eV": {"96": 3.69}, "structures": {"about": "The cells are the host's r²SCAN ones. The atoms are those within 4.5 Å of the guest, in Å from it, as r²SCAN relaxed them. The saddle needn't lie beside the lowest form.", "space_group": "Fm-3m (225)", "conventional_cell_ang": [[5.386, 0.0, 0.0], [0.0, 5.386, 0.0], [0.0, 0.0, 5.386]], "supercell_ang": [[0.0, 0.0, 10.772], [10.772, 0.0, 0.0], [0.0, 10.772, 0.0]], "lowest_form": ["Zr 0.00 0.00 0.00", "Si 0.70 -2.35 -0.69", "Si -2.35 0.70 -0.69", "Si 0.63 0.63 2.40", "Si 1.92 1.92 0.82", "Si -2.00 -2.00 -0.63", "Si -2.01 0.64 2.01", "Si 0.64 -2.02 2.01", "Ni 1.97 -0.92 -2.00", "Ni -0.92 1.97 -2.00", "Si 0.54 0.54 -3.11", "Si 3.18 0.45 -0.63", "Si 0.45 3.18 -0.63", "Si -1.96 -1.96 1.96", "Si 0.57 -2.17 -3.31", "Si -2.17 0.57 -3.31", "Si 3.32 -2.17 -0.57", "Si -2.17 3.32 -0.57", "Si 3.35 0.54 2.25", "Si 0.54 3.35 2.25", "Ni -0.78 -3.55 -1.96", "Ni -3.55 -0.78 -1.96", "Ni -3.54 1.99 0.79", "Ni 1.99 -3.54 0.79", "Ni 1.97 -0.79 3.58", "Ni -0.79 1.97 3.58", "Si -2.13 -2.13 -3.25", "Si -2.14 3.28 2.15", "Si 3.28 -2.14 2.15"], "highest_saddle": ["Zr 0.00 0.00 0.00", "Si 0.89 -2.03 -1.14", "Si 0.84 0.98 2.19", "Si -2.13 1.19 -0.85", "Ni -0.31 2.51 -0.55", "Si 0.85 -1.71 1.91", "Si -1.87 -1.74 -0.95", "Si -1.92 1.02 1.77", "Si 1.84 2.21 0.37", "Si -1.79 -1.62 1.70", "Ni 2.14 -0.48 -2.30", "Si 0.66 0.98 -3.38", "Si 3.37 0.89 -0.91", "Ni 2.14 -3.09 0.49", "Ni -3.23 -0.26 -2.24", "Si 3.50 -1.72 -0.87", "Ni -0.62 -3.20 -2.35", "Ni 2.22 -0.39 3.34", "Ni -0.62 2.33 3.29", "Si 3.48 0.97 1.92", "Si 0.77 -1.77 -3.65", "Si -1.83 1.08 -3.56", "Si 0.69 3.68 1.94", "Si 1.00 3.97 -1.17", "Ni -3.48 2.41 0.57", "Si 3.48 -1.72 1.85", "Si -2.12 3.72 -0.85", "Si -1.94 -1.72 -3.58", "Ni -0.56 -3.09 3.14", "Ni -3.25 -3.05 0.44"]}, "notes_on_the_results": {"doubts": ["In r²SCAN the search met a form with two or more host atoms on other elements' sites, 2.4 eV under the path's top. It doesn't follow such forms, and a path through them could be lower.", "The r²SCAN search in 96 sites also met a path whose top is at only about 3.2 eV. It isn't counted, since it has a dip that relaxes to a form in which the empty site is further from the guest, or the host further rearranged. The real barrier could be that low."]}, "warnings_in_any_run_including_those_set_aside": {"cutoff_below_recommended": "The cutoff of 420 eV is below the recommended 500 eV.", "barrier_in_doubt": "The path is highest at an end point, so it has no barrier, to the accuracy of force_tolerance.", "neb_end_point": "The last end point is at least 2.869 eV higher than another geometry on the same side of the energy maximum, so the barrier from this end point is underestimated."}, "run_times": ["a stretch of the search, which is many r²SCAN relaxations and elastic bands, in our DFT code, 9 runs (95 atoms): 3,103 to 7,511 s each on 16 vCPUs (AMD EPYC).", "r²SCAN single point, at the higher cutoff and on the finer mesh, in our DFT code, 7 runs (95 atoms): 172 to 255 s each on 16 vCPUs (AMD EPYC)."]}